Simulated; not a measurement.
{"formula": "Ca6Sb3As", "space_group": "P2_1/c", "property": "Bader charges", "method": {"name": "r²SCAN+rVV10, with Bader's analysis of the density", "program": "our DFT code", "known_error": "In our tests on over 100 crystals, our DFT code's and VASP's mean charges of an element differed by 0.01 e in the median, and by about 0.3 e at most, in perchlorates, where our DFT code's match a calculation with all the electrons."}, "notes": ["A Bader charge is not an oxidation state: in a salt it's usually smaller, and in an alloy it also counts how the atoms share the space.", "Our own script averages the atoms' charges, and gives any maximum of the density on a bond between two like atoms of a non-metal or metalloid to those atoms.", "The values leave out spin–orbit coupling.", "The remaining notes are on the crystal's structure and ground state.", "The gap in r²SCAN+rVV10 is typically 20 to 30% too narrow, by our tests."], "values": {"mean_charges_e": {"Ca": 1.41, "Sb": -2.11, "As": -2.14}, "mean_basin_volumes_Å3": {"Ca": 16.8, "Sb": 61.6, "As": 47.8}}, "structure": {"cell": {"a": 7.615, "b": 8.109, "c": 13.138, "beta": 124.8}, "sites": [["Ca", "4e", 0.1299, 0.1819, 0.4367], ["Ca", "4e", 0.2421, 0.701, 0.4237], ["Ca", "4e", 0.4003, 0.073, 0.2574], ["Sb", "2a", 0, 0, 0], ["Sb", "4e", 0.2222, 0.0742, 0.7461], ["As", "2d", 0.5, 0, 0.5]], "relaxed_in": "r²SCAN+rVV10", "starting_structure": "a calculated one from the Alexandria database"}, "ground_state": {"method": "r²SCAN+rVV10", "program": "our DFT code", "energy_above_hull_meV_per_atom": 73, "magnetic_order": "none"}, "run_times": {"this_property": ["Our DFT code, r²SCAN+rVV10 single point with Bader charges (20 atoms, 60 k-points): 21 s on 16 vCPUs (AMD EPYC)."]}}